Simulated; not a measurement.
{"formula": "LaBr2", "space_group": "P6_3/mmc", "property": "one free layer's structure and bands, and the energy to peel it off the crystal", "method": {"name": "r²SCAN+rVV10, with HSE06 for the gap that is marked so", "program": "dft", "known_error": "Layers with moments or a Hubbard U are all but untested against measurement, and in our tests of r²SCAN+rVV10 on others its exfoliation energies lay within the wide scatter of measurements for three crystals and 35% under the one measurement for a fourth, the gaps of 11 monolayers were on average a fifth narrower than tunnelling spectra give on a substrate (which itself narrows them), and the ionisation energies of three dichalcogenides were within 0.15 eV of the usual values on a substrate, so that with the narrow gaps their affinities came out 0.4 to 0.6 eV too large, while wide-gap BN's ionisation energy was 1.5 eV too small. Those tests were all without HSE06."}, "notes": ["The layer's values leave out spin–orbit coupling.", "The free layer keeps the order of spins that it has within the crystal, though the crystal as a whole is antiferromagnetic, and no other was tried.", "The shortest contact between the crystal's layers is Br–Br.", "The layer was relaxed with about 14 Å of vacuum between its images, keeping its symmetry, and wasn't tested for distortions or unstable vibrations. Its cell is converged to about 0.3% by its stress, with any steps made between relaxations in fixed cells.", "The space group and the ground state are the bulk crystal's, as are the sizes of the errors in the later notes, though their warnings about the method hold for the layer too.", "The remaining notes are on the crystal's structure and ground state.", "r²SCAN+rVV10 can choose the wrong magnetic order, or give one to a crystal that really has none."], "caution": "Some of these results are doubtful; see the notes after them.", "structure": {"free_layer": {"layer_group_in_its_standard_setting": "p-6m2", "cell": {"a": 4.094, "b": 4.094, "gamma": 120.0}, "columns": ["element", "x", "y", "height_Å", "moment_within_its_sphere_μB"], "atoms": [["La", 0.0, 0.0, 0.0, 0.35], ["Br", 0.6667, 0.3333, -1.932, 0.02], ["Br", 0.6667, 0.3333, 1.932, 0.02]], "relaxed_in": "r²SCAN+rVV10"}, "bulk_crystal": {"cell": {"a": 4.094, "c": 13.86}, "sites": [["La", "2b", 0, 0, 0.25], ["Br", "4f", "1/3", "2/3", 0.1109]], "relaxed_in": "r²SCAN+rVV10", "starting_structure": "a measured one from the Crystallography Open Database"}}, "values": {"exfoliation_energy_meV_per_Å2": 12.6, "exfoliation_energy_meV_per_atom": 61, "layer_band_gap_eV": 0.9, "layer_gap_is_direct": false, "layer_least_direct_gap_within_one_spin_eV": 1.39, "layer_valence_top_at": "K", "layer_conduction_bottom_at": "M", "layer_band_gap_hse06_eV": 1.19, "layer_ionisation_energy_eV": 4.44, "layer_electron_affinity_eV": 3.54, "layer_magnetic_order": "ferromagnetic", "layer_net_moment_μB_per_formula_unit": 1.0, "layer_thickness_between_outermost_nuclei_Å": 3.86, "layer_strain_when_freed_percent": 0.0, "layer_spacing_in_the_crystal_Å": 6.93, "shortest_contact_between_layers_Å": 3.88}, "ground_state": {"method": "r²SCAN+rVV10", "program": "dft", "energy_above_hull_meV_per_atom": 19, "magnetic_order": "antiferromagnetic", "kind_of_order_is_decided_in_this_method": false}, "notes_on_the_results": {"notes": ["The edges of the layer's gap belong to opposite spins.", "Where the edges lie is less sure than the gap, since other valleys may come close.", "In HSE06, by the DFT code, at the same positions and without spin–orbit coupling, the layer's gap is 1.19 eV. The crystal's gap in HSE06 is 1.17 eV.", "The remaining notes are on the crystal's structure and ground state.", "The magnetic order is undecided, since the lowest states are too close to rank with confidence.", "The gap depends on the order: in r²SCAN+rVV10 and on the same k-points, another state, with a net moment of 1.0 μB per formula unit, has a gap that is 0.08 eV narrower.", "At its size, the gap in r²SCAN+rVV10 is typically 20 to 40% too narrow, by our tests, and can be under half the real one."]}, "run_times": {"this_property": ["r²SCAN+rVV10 single point, 5 runs (spin-polarised): from 9 s (3 atoms, 64 k-points, cell with vacuum) to 28 s (6 atoms, 192 k-points) on 4 vCPUs (AMD EPYC), summing to 77 s.", "r²SCAN+rVV10 single point (6 atoms, 192 k-points, spin-polarised): 15 s on 16 vCPUs (AMD EPYC).", "r²SCAN+rVV10 relaxation in a fixed cell, 2 runs (3 atoms, 64 k-points, spin-polarised, cell with vacuum, 3 steps): 10 to 11 s each on 4 vCPUs (AMD EPYC).", "r²SCAN+rVV10 single point with band energies, 3 runs (3 atoms, 64 k-points, spin-polarised, cell with vacuum): from 17 s (bands at 12 k-points) to 28 s (bands at 68 k-points) on 4 vCPUs (AMD EPYC), summing to 67 s.", "HSE06 single point with band energies, 2 runs (50 k-points, spin-polarised): 18 s (3 atoms, bands at 2 k-points, cell with vacuum) and 30 s (6 atoms, bands at 4 k-points) on 16 vCPUs (AMD EPYC).", "Together these used 28 vCPU-minutes."]}}